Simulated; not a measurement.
{"subject": "A step of wet etching: the Si–N bond of SiH(OH)₂–NHSiH₃, attacked in water by F⁻, with 3 further water molecules", "context": "The cluster is a free molecule that stands for one site of silicon nitride, with no lattice to hold it. The etchant is met in ammonium fluoride and buffered HF. Clusters and etchants are crossed systematically, so this needn't be a workable etch, and one step's rate isn't a film's etch rate.", "cluster_smiles": "O[SiH:1](O)[NH:2][SiH3]", "etchant_smiles": "[F-:3]", "numbered_atoms": "1 is the centre, 2 leaves it, and 3 or an atom like it attacks. Protons on N, O, S and halogens are free to move, so the names are of the starting forms.", "total_charge": -1, "method": {"search": "A learned potential (OrbMol-v2), with a correction for the solvent that we fitted to DFT, searched at random for the complexes, intermediates and saddles, with protons passing directly or by way of the other molecules. It kept only paths on which the named etchant breaks the named bond, though a water may bind the centre too, and which leave the cluster's other bonds whole. So an attack by another of the molecules, on another bond or on a capping group may be faster. Most of that search ran on a quicker network that we taught to copy the potential, which then refined the lowest. All structures are closed shells, so no path by way of radicals, or of the solid's own electrons and holes, was searched.", "structures_and_vibrations": "B3LYP-D4 in PySCF, in a C-PCM continuum of water with SMD's radii (but at least 2 Å for metals), then converged the lowest candidates, followed each saddle downhill to both its ends by relaxations in short steps, and gave the vibrations, by differences of its forces. Its basis is def2-SVP on H to F, and def2-TZVP on heavier atoms without the main groups' f functions, with diffuse functions on N, chalcogens and halogens. Every structure, vibration and energy here is from DFT or beyond. ", "energies": "Final energies are single points by PySCF, in the def2-TZVPD basis with density fitting, in SMD's continuum of water at 25 °C, with SMD18's radii for Br and I and at least 2 Å for each metal. Elements past Kr have def2's scalar-relativistic core potentials, and there is no other relativity, no spin–orbit coupling and no counterpoise correction. The second continuum is C-PCM, with 1.2 times the van der Waals radii (1.32 Å for H, and at least 2.4 Å for metals) and no surface tensions. The values in a vacuum are on the same structures. There most ions with two or more negative charges don't bind their last electrons, which only the basis holds in. CCSD(T) is a composite estimate of its basis limit in a vacuum, with ωB97M-V's solvation energy added: Hartree–Fock in quadruple zeta, MP2's correlation extrapolated from triple and quadruple zeta (both by PySCF), and Psi4's DLPNO-CCSD(T) less its local MP2 in triple zeta, with its normal cut-offs, but for a tight one on pairs and looser ones on triples. The bases are jun-cc-pV(n+d)Z for H, B to F and Al to Cl, cc-pwCVnZ for the d block, and aug-cc-pwCVnZ less its highest diffuse shell for the heavier p block, with core potentials from Cu on. The d block's outer cores and the heavier p block's d shells are correlated, and other cores are frozen. On 14 small reactions of ours, the local approximation was 0.014 eV (0.6% of their mean size) from canonical CCSD(T) on average, and at most 0.04 eV (3%), and bound every complex a little too weakly.", "charges_and_bond_orders": "Charges, Wiberg's bond orders (both in intrinsic atomic orbitals) and frontier levels are ωB97M-V's in SMD. Atoms are numbered by their lines in that point's own structure, and angles are in degrees.", "free_energies": "A free energy adds to each method's energy the zero-point and thermal terms of a rigid rotor and harmonic oscillator, with Grimme's free-rotor entropy for soft modes, at 1 mol/L. Each state is the lowest arrangement that was found for it, with no symmetry number or entropy of conformers, so values are for one bond. Changes of conformer and of hydrogen bonds, the moves of protons away from an intermediate's centre or within the reactants' and products' complexes, and a metal's uptake of water are all taken to be fast.", "barriers_and_rates": "The barrier is the largest rise in free energy along the path, from the separate reactants, their complex, or any intermediate that is reached before that rise's top. B3LYP-D4, with estimated thermal terms, judges which minima off the path are so reached. But where such a minimum seemed deep enough to raise the barrier, and its way in lay within about 30 kJ/mol of that top, ωB97M-V at 25 °C settles it for all methods. Every method's barrier is along the path that is lowest by ωB97M-V, which needn't be its own lowest. Rates are Eyring's, with no tunnelling or recrossing. The continuum is that of pure water at 25 °C at every temperature, which is a rough stand-in for a hot or concentrated bath, and its own entropy is counted in the energy. Bringing molecules together costs a gas's entropy here, so a barrier from the separate reactants probably grows too fast with temperature, by roughly 15 kJ/mol in 100 K, and these rates give no reliable activation energy."}, "known_errors": "These calculations missed their check against measurements, in every method. On 31 measured rates of molecules in water, ωB97M-V's barriers are 13 kJ/mol (17%) off on average, which is over a hundredfold in rate. It orders 49 of 53 clearly different pairs of molecules' rates rightly, but its differences are about as far off as the measured ones are large. Against 19 etch rates of Si, Ge and their compounds, each taken as one site's barrier, it's 27 kJ/mol (30%) off, and orders only 16 of 21 clear pairs rightly, so it doesn't predict selectivities. Its 22 activation energies are 30 kJ/mol (51%) too low on average. No molecule tested an oxidation, fluoride's attack on Si, or any bond of Si or Ge but Si–O, and nothing tested HfO₂, ZrO₂, a low-k film or any III–V compound but AlN. For Si–N bonds, ωB97M-V's barriers are 38 kJ/mol (40%) too low on average against six etch rates of silicon nitride, and they wrongly make it faster than silica in dilute HF. In our own tests, three new searches in place of the one, with an earlier and less thorough way of following them up, moved 102 barriers by 4 kJ/mol (6%) on average, 13 of them by over 10, and by at most 26. Converging and vibrating the structures again in a triple-zeta basis on every atom moved 21 smaller cases' barriers by 1.2 kJ/mol (1.4%) on average, and by at most 4. The forces leave out the grid's response. Adding it, on a finer grid, moved 34 structures' free energies by 0.3 kJ/mol on average (0.4% of a typical barrier), and by at most 3.", "separate_reactants": {"about": "The zero of every level is the cluster alone at 1 mol/L, and the etchant together with its waters at 1 mol/L, each in the continuum.", "cluster": {"centre": "Si2", "centre's_charge": 1.65, "centre's_neighbours": [{"atoms": "Si2–N4", "group": "NH(Si), which leaves", "length_ang": 1.708, "bond_order": 0.79, "charge": -1.21, "hydrogen_bonds_accepted": 0}, {"atoms": "Si2–O1", "group": "OH", "length_ang": 1.649, "bond_order": 0.76, "charge": -0.91, "hydrogen_bonds_accepted": 0, "angle_from_the_leaving_atom": 112}, {"atoms": "Si2–O3", "group": "OH", "length_ang": 1.65, "bond_order": 0.73, "charge": -0.92, "hydrogen_bonds_accepted": 0, "angle_from_the_leaving_atom": 103}, {"atoms": "Si2–H7", "group": "H", "length_ang": 1.475, "bond_order": 0.84, "charge": -0.22, "angle_from_the_leaving_atom": 116}], "highest_filled_eV": -9.888, "lowest_empty_eV": 0.871}, "etchant_with_its_waters": {"molecules": "F⁻ + 3 H₂O", "highest_filled_eV": -11.043, "imaginary_modes_counted_as_real_per_cm": ["44i"]}}, "mechanism": "associative: the centre takes a new group, and the bond breaks afterwards", "lowest_path_found": [{"point": "the reactants' complex", "molecules": "Si₂H₇NO₂ + F⁻ + 3 H₂O", "free_energy_at_25_C_kJ_per_mol": {"ωB97M-V": 21.0, "PBE0-D3(BJ)": 14.5, "r²SCAN-D4": 9.2, "LC-ωPBE-D3(BJ)": 25.0, "CCSD(T)": 25.8, "ωB97M-V in C-PCM": 15.0}, "energy_without_thermal_terms_by_ωB97M-V_kJ_per_mol": -60.0, "centre": "Si2", "centre's_charge": 1.61, "centre's_neighbours": [{"atoms": "Si2–N4", "group": "NH(Si), which leaves", "length_ang": 1.738, "bond_order": 0.72, "charge": -1.2, "hydrogen_bonds_accepted": 1}, {"atoms": "Si2–O1", "group": "OH", "length_ang": 1.642, "bond_order": 0.77, "charge": -0.94, "hydrogen_bonds_accepted": 0, "angle_from_the_leaving_atom": 107}, {"atoms": "Si2–O3", "group": "OH", "length_ang": 1.631, "bond_order": 0.81, "charge": -0.95, "hydrogen_bonds_accepted": 0, "angle_from_the_leaving_atom": 110}, {"atoms": "Si2–H11", "group": "H", "length_ang": 1.476, "bond_order": 0.85, "charge": -0.21, "angle_from_the_leaving_atom": 113}]}, {"point": "saddle 1", "what": "Between the two ends of its descents, Si2–F6 forms.", "unstable_mode_per_cm": "42i", "that_mode_mostly_changes": ["Si2–F6"], "free_energy_at_25_C_kJ_per_mol": {"ωB97M-V": 32.8, "PBE0-D3(BJ)": 38.5, "r²SCAN-D4": 30.3, "LC-ωPBE-D3(BJ)": 41.5, "CCSD(T)": 38.2, "ωB97M-V in C-PCM": 32.4}, "energy_without_thermal_terms_by_ωB97M-V_kJ_per_mol": -37.8, "centre": "Si2", "centre's_charge": 1.64, "centre's_neighbours": [{"atoms": "Si2–N4", "group": "NH(Si), which leaves", "length_ang": 1.714, "bond_order": 0.78, "charge": -1.2, "hydrogen_bonds_accepted": 0}, {"atoms": "Si2–O1", "group": "OH", "length_ang": 1.677, "bond_order": 0.69, "charge": -0.94, "hydrogen_bonds_accepted": 0, "angle_from_the_leaving_atom": 100}, {"atoms": "Si2–O3", "group": "OH", "length_ang": 1.665, "bond_order": 0.71, "charge": -0.93, "hydrogen_bonds_accepted": 0, "angle_from_the_leaving_atom": 118}, {"atoms": "Si2–F6", "group": "F", "length_ang": 2.412, "bond_order": 0.13, "charge": -0.65, "hydrogen_bonds_accepted": 2, "angle_from_the_leaving_atom": 78}, {"atoms": "Si2–H11", "group": "H", "length_ang": 1.474, "bond_order": 0.82, "charge": -0.25, "angle_from_the_leaving_atom": 117}]}, {"point": "intermediate 1", "what": "an adduct", "molecules": "Si₂H₇NO₂F⁻ + 3 H₂O", "free_energy_at_25_C_kJ_per_mol": {"ωB97M-V": 29.0, "PBE0-D3(BJ)": 32.5, "r²SCAN-D4": 24.2, "LC-ωPBE-D3(BJ)": 37.5, "CCSD(T)": 31.7, "ωB97M-V in C-PCM": 23.1}, "energy_without_thermal_terms_by_ωB97M-V_kJ_per_mol": -54.8, "centre": "Si2", "centre's_charge": 1.62, "centre's_neighbours": [{"atoms": "Si2–N4", "group": "NH(Si), which leaves", "length_ang": 1.754, "bond_order": 0.72, "charge": -1.18, "hydrogen_bonds_accepted": 1}, {"atoms": "Si2–O1", "group": "OH", "length_ang": 1.703, "bond_order": 0.66, "charge": -0.89, "hydrogen_bonds_accepted": 1, "angle_from_the_leaving_atom": 120}, {"atoms": "Si2–O3", "group": "OH", "length_ang": 1.771, "bond_order": 0.55, "charge": -0.91, "hydrogen_bonds_accepted": 1, "angle_from_the_leaving_atom": 91}, {"atoms": "Si2–F6", "group": "F", "length_ang": 1.785, "bond_order": 0.42, "charge": -0.67, "hydrogen_bonds_accepted": 0, "angle_from_the_leaving_atom": 87}, {"atoms": "Si2–H11", "group": "H", "length_ang": 1.489, "bond_order": 0.81, "charge": -0.26, "angle_from_the_leaving_atom": 123}]}, {"point": "saddle 2", "what": "Between the two ends of its descents, H17 moves from O9 to N4.", "unstable_mode_per_cm": "1057i", "that_mode_mostly_changes": ["O9–H17", "N4–H17"], "free_energy_at_25_C_kJ_per_mol": {"ωB97M-V": 64.1, "PBE0-D3(BJ)": 57.8, "r²SCAN-D4": 46.7, "LC-ωPBE-D3(BJ)": 67.2, "CCSD(T)": 68.3, "ωB97M-V in C-PCM": 58.5}, "energy_without_thermal_terms_by_ωB97M-V_kJ_per_mol": -11.1, "centre": "Si2", "centre's_charge": 1.64, "centre's_neighbours": [{"atoms": "Si2–N4", "group": "NH₂(Si), which leaves", "length_ang": 1.941, "bond_order": 0.48, "charge": -1.06, "hydrogen_bonds_accepted": 0}, {"atoms": "Si2–O1", "group": "OH", "length_ang": 1.695, "bond_order": 0.66, "charge": -0.89, "hydrogen_bonds_accepted": 1, "angle_from_the_leaving_atom": 87}, {"atoms": "Si2–O3", "group": "OH", "length_ang": 1.666, "bond_order": 0.74, "charge": -0.94, "hydrogen_bonds_accepted": 0, "angle_from_the_leaving_atom": 94}, {"atoms": "Si2–F6", "group": "F", "length_ang": 1.743, "bond_order": 0.47, "charge": -0.67, "hydrogen_bonds_accepted": 0, "angle_from_the_leaving_atom": 176}, {"atoms": "Si2–H11", "group": "H", "length_ang": 1.487, "bond_order": 0.8, "charge": -0.27, "angle_from_the_leaving_atom": 90}], "other_changing_bonds": [{"atoms": "N4–H17", "length_ang": 1.27, "bond_order": 0.46}, {"atoms": "O9–H17", "length_ang": 1.257, "bond_order": 0.39}]}, {"point": "intermediate 2", "what": "an adduct", "molecules": "Si₂H₈NO₂F + OH⁻ + 2 H₂O", "free_energy_at_25_C_kJ_per_mol": {"ωB97M-V": 52.7, "PBE0-D3(BJ)": 50.7, "r²SCAN-D4": 40.8, "LC-ωPBE-D3(BJ)": 57.3, "CCSD(T)": 58.2, "ωB97M-V in C-PCM": 47.3}, "energy_without_thermal_terms_by_ωB97M-V_kJ_per_mol": -23.4, "centre": "Si2", "centre's_charge": 1.65, "centre's_neighbours": [{"atoms": "Si2–N4", "group": "NH₂(Si), which leaves", "length_ang": 2.057, "bond_order": 0.37, "charge": -0.96, "hydrogen_bonds_accepted": 0}, {"atoms": "Si2–O1", "group": "OH", "length_ang": 1.682, "bond_order": 0.69, "charge": -0.92, "hydrogen_bonds_accepted": 0, "angle_from_the_leaving_atom": 84}, {"atoms": "Si2–O3", "group": "OH", "length_ang": 1.643, "bond_order": 0.78, "charge": -0.97, "hydrogen_bonds_accepted": 0, "angle_from_the_leaving_atom": 92}, {"atoms": "Si2–F6", "group": "F", "length_ang": 1.716, "bond_order": 0.49, "charge": -0.66, "hydrogen_bonds_accepted": 0, "angle_from_the_leaving_atom": 174}, {"atoms": "Si2–H11", "group": "H", "length_ang": 1.481, "bond_order": 0.8, "charge": -0.27, "angle_from_the_leaving_atom": 86}]}, {"point": "saddle 3", "what": "Between the two ends of its descents, Si2–N4 breaks and H12 moves from O3 to O7.", "unstable_mode_per_cm": "84i", "that_mode_mostly_changes": ["Si2–N4"], "free_energy_at_25_C_kJ_per_mol": {"ωB97M-V": 48.5, "PBE0-D3(BJ)": 47.8, "r²SCAN-D4": 36.4, "LC-ωPBE-D3(BJ)": 56.7, "CCSD(T)": 55.1, "ωB97M-V in C-PCM": 42.0}, "energy_without_thermal_terms_by_ωB97M-V_kJ_per_mol": -12.5, "note": "By ωB97M-V, with the thermal terms, it lies under a neighbouring minimum, and so is no barrier from that side.", "centre": "Si2", "centre's_charge": 1.69, "centre's_neighbours": [{"atoms": "Si2–N4", "group": "NH₂(Si), which leaves", "length_ang": 2.568, "bond_order": 0.16, "charge": -1.0, "hydrogen_bonds_accepted": 0}, {"atoms": "Si2–O1", "group": "OH", "length_ang": 1.661, "bond_order": 0.71, "charge": -0.92, "hydrogen_bonds_accepted": 0, "angle_from_the_leaving_atom": 79}, {"atoms": "Si2–O3", "group": "OH", "length_ang": 1.609, "bond_order": 0.86, "charge": -0.99, "hydrogen_bonds_accepted": 0, "angle_from_the_leaving_atom": 87}, {"atoms": "Si2–F6", "group": "F", "length_ang": 1.666, "bond_order": 0.55, "charge": -0.63, "hydrogen_bonds_accepted": 0, "angle_from_the_leaving_atom": 172}, {"atoms": "Si2–H11", "group": "H", "length_ang": 1.468, "bond_order": 0.82, "charge": -0.24, "angle_from_the_leaving_atom": 76}], "other_changing_bonds": [{"atoms": "O3–H12", "length_ang": 1.074, "bond_order": 0.57}, {"atoms": "O7–H12", "length_ang": 1.403, "bond_order": 0.28}]}, {"point": "the products' complex", "molecules": "SiH₂O₂F⁻ + SiH₅N + 3 H₂O", "free_energy_at_25_C_kJ_per_mol": {"ωB97M-V": 1.7, "PBE0-D3(BJ)": -0.4, "r²SCAN-D4": -9.6, "LC-ωPBE-D3(BJ)": 10.9, "CCSD(T)": 2.1, "ωB97M-V in C-PCM": -2.8}, "energy_without_thermal_terms_by_ωB97M-V_kJ_per_mol": -69.8, "centre": "Si2", "centre's_charge": 1.67, "centre's_neighbours": [{"atoms": "Si2–N4", "group": "NH₂(Si), which leaves", "length_ang": 3.737, "bond_order": 0, "charge": -1.0, "hydrogen_bonds_accepted": 1}, {"atoms": "Si2–O1", "group": "O", "length_ang": 1.582, "bond_order": 0.99, "charge": -1.09, "hydrogen_bonds_accepted": 2}, {"atoms": "Si2–O3", "group": "OH", "length_ang": 1.644, "bond_order": 0.76, "charge": -0.96, "hydrogen_bonds_accepted": 0}, {"atoms": "Si2–F6", "group": "F", "length_ang": 1.648, "bond_order": 0.56, "charge": -0.62, "hydrogen_bonds_accepted": 0}, {"atoms": "Si2–H11", "group": "H", "length_ang": 1.479, "bond_order": 0.82, "charge": -0.25}], "imaginary_modes_counted_as_real_per_cm": ["16i"]}], "barrier": {"at_25_C_kJ_per_mol": {"ωB97M-V": 64.1, "PBE0-D3(BJ)": 57.8, "r²SCAN-D4": 46.7, "LC-ωPBE-D3(BJ)": 67.2, "CCSD(T)": 68.3, "ωB97M-V in C-PCM": 58.5}, "range_over_the_methods_kJ_per_mol": 21.6, "that_range_as_percent_of_ωB97M-V's_barrier": 34, "by_ωB97M-V_it_runs": "from the separate reactants to saddle 2", "its_parts_by_ωB97M-V_kJ_per_mol": {"energy_in_a_vacuum": -69.1, "the_continuum": 58.1, "zero_point_energy": 10.0, "thermal_enthalpy": -8.7, "minus_T_times_entropy": 73.9}, "the_same_rise_by_the_structures'_B3LYP-D4_kJ_per_mol": 73.5}, "rates": [{"celsius": 25, "barrier_by_ωB97M-V_kJ_per_mol": 64.1, "log10_of_the_rate_per_second_with_1_mol_per_L_of_etchant": {"ωB97M-V": 1.6, "PBE0-D3(BJ)": 2.7, "r²SCAN-D4": 4.6, "LC-ωPBE-D3(BJ)": 1.0, "CCSD(T)": 0.8, "ωB97M-V in C-PCM": 2.5}, "log10_of_the_dilute_rate_constant_from_the_separate_reactants_by_ωB97M-V_L_per_mol_s": 1.6}, {"celsius": 80, "barrier_by_ωB97M-V_kJ_per_mol": 76.9, "log10_of_the_rate_per_second_with_1_mol_per_L_of_etchant": {"ωB97M-V": 1.5, "PBE0-D3(BJ)": 2.4, "r²SCAN-D4": 4.1, "LC-ωPBE-D3(BJ)": 1.0, "CCSD(T)": 0.9, "ωB97M-V in C-PCM": 2.3}}], "another_path": {"mechanism": "associative: the centre takes a new group, and the bond breaks afterwards", "points": ["the reactants' complex", "saddle 1", "intermediate 1", {"point": "saddle 4", "what": "Between the two ends of its descents, Si2–N4 breaks, H10 moves from O1 to O9 and H22 moves from O9 to N4.", "unstable_mode_per_cm": "806i", "that_mode_mostly_changes": ["O9–H22", "N4–H22"], "free_energy_at_25_C_kJ_per_mol": {"ωB97M-V": 69.4, "PBE0-D3(BJ)": 64.8, "r²SCAN-D4": 55.1, "LC-ωPBE-D3(BJ)": 71.1, "CCSD(T)": 71.5, "ωB97M-V in C-PCM": 68.6}, "energy_without_thermal_terms_by_ωB97M-V_kJ_per_mol": 11.0, "centre": "Si2", "centre's_charge": 1.64, "centre's_neighbours": [{"atoms": "Si2–N4", "group": "NH₂(Si), which leaves", "length_ang": 1.951, "bond_order": 0.47, "charge": -1.04, "hydrogen_bonds_accepted": 0}, {"atoms": "Si2–O1", "group": "OH", "length_ang": 1.669, "bond_order": 0.72, "charge": -0.91, "hydrogen_bonds_accepted": 1, "angle_from_the_leaving_atom": 92}, {"atoms": "Si2–O3", "group": "OH", "length_ang": 1.678, "bond_order": 0.69, "charge": -0.91, "hydrogen_bonds_accepted": 0, "angle_from_the_leaving_atom": 88}, {"atoms": "Si2–F6", "group": "F", "length_ang": 1.763, "bond_order": 0.45, "charge": -0.63, "hydrogen_bonds_accepted": 1, "angle_from_the_leaving_atom": 178}, {"atoms": "Si2–H11", "group": "H", "length_ang": 1.483, "bond_order": 0.81, "charge": -0.26, "angle_from_the_leaving_atom": 90}], "other_changing_bonds": [{"atoms": "N4–H22", "length_ang": 1.21, "bond_order": 0.52}, {"atoms": "O9–H22", "length_ang": 1.322, "bond_order": 0.34}]}, "the products' complex"], "barrier_at_25_C_kJ_per_mol": {"ωB97M-V": 69.4, "PBE0-D3(BJ)": 64.8, "r²SCAN-D4": 55.1, "LC-ωPBE-D3(BJ)": 71.1, "CCSD(T)": 71.5, "ωB97M-V in C-PCM": 68.6}}, "net_reaction": {"about": "That bond's reaction with the neutral reagent, between separate molecules in the continuum with no explicit water, each at 1 mol/L but for water, which is pure. Against eight measured equilibria, ωB97M-V's net reactions are 28 kJ/mol (109%) too favourable for the four in which HF replaces a borate's OH, and 6 (47%) off on average for the rest. Against the NBS tables (Wagman et al., J. Phys. Chem. Ref. Data 11, Suppl. 2, 1982), ωB97M-V in SMD hydrates a lone HF 14 kJ/mol (43%) too weakly, and a water 4 kJ/mol (16%) too strongly, which by itself makes the side with HF too high.", "smiles": "F + O[SiH](O)N[SiH3] >> N[SiH3] + O[SiH](O)F", "free_energy_at_25_C_kJ_per_mol": {"ωB97M-V": -73.5, "PBE0-D3(BJ)": -69.2, "r²SCAN-D4": -76.9, "LC-ωPBE-D3(BJ)": -69.1, "CCSD(T)": -72.3, "ωB97M-V in C-PCM": -74.9}, "energy_without_thermal_terms_by_ωB97M-V_kJ_per_mol": -65.8}, "other_saddles_or_held_points": {"about": "These are the structures' own B3LYP-D4 energies, with no thermal terms, above the reactants' complex. None is on the paths above.", "list": [{"between": ["the reactants' complex", "an adduct"], "is_a_saddle": true, "energy_kJ_per_mol": 82.5, "changing_bonds_ang": ["Si–F 2.44"]}]}, "starts_in_the_search": 9641, "series": ["Si(OH)₂R–NHSiH₃, in which what changes is the group R on the centre", "SiH(OH)₂–NHSiH₃ with each etchant"], "structures_ang": {"the separate cluster": ["O 0.982 -0.563 -2.240", "Si -0.048 -0.750 -0.965", "O -1.412 0.172 -1.075", "N 0.648 -0.229 0.505", "Si -0.038 0.747 1.766", "H 1.426 0.293 -2.352", "H -0.391 -2.183 -1.034", "H -2.083 -0.057 -1.736", "H 1.610 -0.528 0.670", "H -1.376 0.244 2.165", "H -0.198 2.170 1.367", "H 0.881 0.684 2.928"], "the reactants' complex": ["O 0.733 0.398 -1.760", "Si 0.314 1.637 -0.767", "O 1.247 1.820 0.558", "N -1.340 1.362 -0.308", "Si -2.593 0.750 -1.354", "F 1.455 -0.037 2.273", "O 0.588 -2.045 -0.629", "O -0.879 -0.985 1.529", "O 2.870 -1.713 0.899", "H 0.674 -0.530 -1.398", "H 0.497 2.868 -1.561", "H 1.323 1.088 1.253", "H -1.686 1.998 0.416", "H -2.652 1.462 -2.660", "H -3.890 0.918 -0.657", "H -2.366 -0.688 -1.638", "H 1.456 -2.054 -0.157", "H -0.046 -1.822 0.091", "H -0.016 -0.674 1.912", "H -1.172 -0.216 0.998", "H 2.370 -1.079 1.490", "H 3.113 -2.458 1.469"], "saddle 1": ["O -0.018 -3.742 -1.189", "Si 0.164 -2.217 -0.513", "O 0.076 -2.547 1.116", "N -1.157 -1.400 -1.238", "Si -1.753 0.214 -1.058", "F 0.330 -0.031 0.493", "O 2.109 1.474 -0.643", "O -0.293 1.569 2.444", "O 1.490 3.435 1.292", "H 0.654 -4.397 -0.954", "H 1.513 -1.769 -0.901", "H 0.183 -1.725 1.623", "H -1.708 -1.982 -1.870", "H -2.933 0.265 -1.974", "H -2.279 0.558 0.286", "H -0.839 1.286 -1.522", "H 1.765 1.698 -1.521", "H 1.425 0.862 -0.251", "H -1.230 1.794 2.342", "H -0.105 0.926 1.706", "H 0.830 2.886 1.769", "H 1.777 2.844 0.561"], "intermediate 1": ["O 1.768 0.609 -0.627", "Si 0.248 0.459 -1.379", "O -0.413 1.806 -0.439", "N -0.964 -0.629 -0.726", "Si -1.419 -2.143 -1.433", "F 0.879 -0.929 -2.307", "O 0.347 -1.690 1.744", "O -0.680 1.854 2.227", "O 1.854 0.685 2.140", "H 2.406 -0.043 -0.951", "H 0.086 1.178 -2.673", "H -0.007 2.654 -0.666", "H -1.697 -0.176 -0.180", "H -0.418 -3.215 -1.203", "H -1.696 -2.084 -2.893", "H -2.680 -2.565 -0.763", "H 0.932 -0.948 2.008", "H -0.082 -1.352 0.928", "H -0.768 2.786 2.476", "H -0.624 1.856 1.229", "H 1.024 1.177 2.332", "H 1.903 0.709 1.155"], "saddle 2": ["O -0.924 -1.482 1.081", "Si -1.039 0.172 1.437", "O 0.289 1.040 1.946", "N -0.703 0.492 -0.448", "Si -1.748 -0.368 -1.575", "F -1.411 -0.210 3.096", "O 2.164 2.252 0.260", "O 1.512 -2.363 -0.044", "O 1.692 0.098 -1.153", "H -1.138 -2.043 1.841", "H -2.349 0.865 1.325", "H 0.892 1.463 1.294", "H -0.811 1.502 -0.596", "H -1.891 0.439 -2.814", "H -3.102 -0.595 -1.010", "H -1.138 -1.670 -1.924", "H 0.494 0.277 -0.814", "H 2.121 1.455 -0.353", "H 0.649 -2.178 0.383", "H 1.690 -1.509 -0.518", "H 3.025 2.194 0.700", "H 1.727 0.170 -2.118"], "intermediate 2": ["O -1.873 0.170 1.680", "Si -0.363 -0.570 1.669", "O 1.002 0.344 1.677", "N -0.543 -0.417 -0.374", "Si -2.010 -1.144 -1.075", "F -0.356 -0.779 3.372", "O 2.133 1.283 -0.446", "O -0.063 2.463 -1.140", "O 2.187 -1.088 -1.495", "H -2.253 0.253 2.567", "H -0.269 -2.030 1.443", "H 1.439 0.717 0.832", "H -0.500 0.586 -0.631", "H -2.423 -2.296 -0.244", "H -1.709 -1.616 -2.448", "H -3.069 -0.115 -1.119", "H 0.313 -0.829 -0.782", "H 2.273 -0.155 -1.096", "H -0.347 3.021 -0.402", "H 0.851 2.105 -0.868", "H 2.945 1.772 -0.253", "H 2.634 -1.673 -0.867"], "saddle 3": ["O -1.754 0.105 1.910", "Si -0.275 -0.648 1.988", "O 1.041 0.259 1.809", "N -0.590 -0.446 -0.552", "Si -2.071 -1.195 -1.077", "F -0.220 -0.940 3.627", "O 2.073 1.184 -0.245", "O 0.066 2.624 -1.104", "O 2.380 -1.065 -1.553", "H -2.183 0.238 2.769", "H -0.249 -2.035 1.510", "H 1.470 0.653 0.905", "H -0.532 0.558 -0.749", "H -2.315 -2.423 -0.280", "H -2.051 -1.595 -2.511", "H -3.180 -0.234 -0.874", "H 0.274 -0.872 -0.903", "H 2.325 -0.857 -2.497", "H 0.883 2.133 -0.763", "H -0.297 3.074 -0.328", "H 2.882 1.654 0.003", "H 2.322 -0.170 -1.084"], "the products' complex": ["O 1.628 -0.331 -0.911", "Si 2.318 -0.818 0.426", "O 1.375 -1.693 1.448", "N -1.306 -1.034 1.310", "Si -1.513 0.596 1.892", "F 2.816 0.490 1.297", "O 0.955 2.192 -1.291", "O -0.705 -1.246 -1.694", "O -1.679 1.373 -1.828", "H 0.220 -0.945 -1.420", "H 3.565 -1.597 0.258", "H 0.392 -1.487 1.448", "H -1.870 -1.745 1.780", "H -0.426 1.430 1.329", "H -1.399 0.548 3.370", "H -2.817 1.220 1.541", "H 1.259 1.243 -1.145", "H 1.432 2.491 -2.080", "H -1.390 -1.171 0.297", "H -0.591 -1.713 -2.534", "H -0.803 1.786 -1.659", "H -1.461 0.414 -1.832"], "saddle 4": ["O 0.107 1.558 -0.209", "Si 0.394 -0.047 0.144", "O 0.094 -1.210 -1.028", "N -1.432 -0.310 0.781", "Si -2.255 -1.845 0.508", "F 2.057 0.134 -0.413", "O 4.066 -1.547 0.326", "O 1.693 3.170 -1.719", "O -2.515 1.714 -0.257", "H -0.866 1.810 -0.236", "H 0.920 -0.426 1.478", "H 0.850 -1.406 -1.600", "H -1.428 -0.099 1.785", "H -2.730 -1.915 -0.890", "H -1.391 -3.008 0.818", "H -3.435 -1.900 1.410", "H 3.828 -1.879 1.205", "H 3.332 -0.942 0.086", "H 1.149 2.550 -1.170", "H 2.564 2.752 -1.770", "H -2.938 2.237 0.439", "H -2.066 0.608 0.312"]}, "run_times": ["search by a learned potential (OrbMol-v2) plus a model of solvation, 3 runs (10 to 22 atoms): 86 to 1,000 s each on 16 vCPUs (AMD EPYC, Intel Xeon).", "convergence of saddles, with the descents to their ends, by B3LYP-D4 in C-PCM water, in PySCF, 8 runs (22 atoms): 378 to 995 s each on 8 vCPUs (AMD EPYC).", "relaxation of the lowest candidates by B3LYP-D4 in C-PCM water, in PySCF, 5 runs (22 atoms): 59 to 874 s each on 8 vCPUs (AMD EPYC).", "vibrations by B3LYP-D4 in C-PCM water, in PySCF, 8 runs (22 atoms): 352 to 750 s each on 16 vCPUs (AMD EPYC, Intel Xeon).", "relaxation of the lowest candidates by B3LYP-D4 in C-PCM water, in PySCF, 5 runs (2 to 12 atoms): 12 to 149 s each on 4 vCPUs (AMD EPYC, Intel Xeon).", "vibrations by B3LYP-D4 in C-PCM water, in PySCF, 5 runs (2 to 12 atoms): 7 to 187 s each on 4 vCPUs (AMD EPYC, Intel Xeon).", "search by a learned potential (OrbMol-v2) plus a model of solvation, 3 runs (2 to 7 atoms): 11 to 138 s each on 4 vCPUs (AMD EPYC).", "def2-TZVPD single points in PySCF, in four functionals in SMD water, and in ωB97M-V also in C-PCM and a vacuum, 13 runs (2 to 22 atoms): 11 to 588 s each on 4 vCPUs (AMD EPYC, Intel Xeon)."]}